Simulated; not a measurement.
{"formula": "MnCrWO6", "space_group": "P-1", "property": "refractive index and optical absorption", "method": {"name": "r²SCAN+U by independent particles, moved to HSE06's gap, without excitons, local fields, phonons or spin–orbit coupling", "program": "dft", "known_error": "We have no test on magnets, and in our tests on 54 other crystals with direct gaps over 1.2 eV, it missed the refractive index measured below the gap by 3% on average."}, "notes": ["The onsets share the error of HSE06's gap. In our tests on 44 magnetic insulators of 3d metals, HSE06 missed the measured gap, mostly an edge of absorption, by 0.7 eV on average, and was usually too wide.", "The remaining notes are on the crystal's structure and ground state.", "In our tests on oxides, the gap in r²SCAN with a U missed measured ones by 0.5 eV on average, and was about as often too wide as too narrow.", "r²SCAN+U can choose the wrong magnetic order, or give one to a crystal that really has none.", "With a U, an order of the d orbitals can distort a crystal far more than it really does."], "caution": "Some of these results are doubtful; see the notes after them.", "structure": {"cell": {"a": 4.931, "b": 4.933, "c": 8.873, "alpha": 92.01, "beta": 92.41, "gamma": 118.11}, "sites": [["Mn", "1a", 0, 0, 0], ["Mn", "1b", 0, 0, 0.5], ["Cr", "2i", 0.3328, 0.666, 0.2502], ["W", "2i", 0.3358, 0.6631, 0.7497], ["O", "2i", 0.0028, 0.6643, 0.3712], ["O", "2i", 0.015, 0.6781, 0.868], ["O", "2i", 0.321, 0.9863, 0.6311], ["O", "2i", 0.3352, 0.9969, 0.1293], ["O", "2i", 0.3572, 0.3689, 0.8677], ["O", "2i", 0.3689, 0.3552, 0.368]], "relaxed_in": "r²SCAN+U (U = 1.7 eV on Mn, 1 eV on Cr and 3 eV on W)", "starting_structure": "a calculated one from the Alexandria database"}, "values": {"refractive_index_at_long_wavelengths": 2.46, "electronic_permittivity": 6.06, "refractive_index_at_589_nm": 2.73, "refractive_index_at_589_nm_by_polarisation": {"at 43° from c": 2.44, "at 11° from b": 2.8, "at 48° from c": 2.93}, "birefringence_at_long_wavelengths": 0.262, "birefringence_at_589_nm": 0.489, "abbe_number": null, "onset_of_direct_absorption_at_1_per_μm_eV": 2.38, "onset_above_band_gap_eV": 0.17, "onset_of_direct_absorption_at_10_per_μm_eV": 2.57, "direct_absorption_at_589_nm_per_μm": 0, "efficiency_of_an_ideal_solar_cell_0.5_μm_thick_by_direct_absorption_percent": 13.5}, "ground_state": {"method": "r²SCAN+U", "program": "dft", "energy_above_hull_meV_per_atom": 76, "magnetic_order": "antiferromagnetic"}, "notes_on_the_results": {"notes": ["Every transition is moved up by 1.32 eV, which makes the least direct gap 2.37 eV, as in HSE06. The band gap in HSE06 is 2.21 eV, and without phonons nothing is absorbed between the two.", "The transition across r²SCAN+U's least direct gap is weak: its Kane energy 2|p|²/m is 0.02 eV, as a mean over polarisations. No transition at that point up to 3.0 eV higher has a mean Kane energy of 1 eV.", "The polarisations' onsets lie close together: their spread, from where one reaches 1 per μm to where all do, is 0.08 eV.", "Up to 9 eV, the mean ε₂, smoothed by 0.1 eV, has peaks of 5.2 at 2.7 eV and 7.1 at 6.4 eV.", "The mean index rises by 0.5797 from 656 to 486 nm, for an Abbe number of 3.0, which doesn't count, since the crystal absorbs at or near those wavelengths.", "Sunlight (AM1.5G) offers 10.5 mA/cm² above the band gap of 2.21 eV, of which a film 500 nm thick on a mirror, with no reflection at its front, absorbs 7.7 by direct transitions. With only the radiative loss of a perfect absorber with that gap, a film's efficiency would be 13.5%. That is as uncertain as the absorption near the edge.", "The shift exceeds the gap that it corrects, so the strength of the absorption near the edge is uncertain. Where that absorption is strong, the index is uncertain too, even at long wavelengths. In a magnet one shift for all transitions is crude, and those within an ion's own shell, which colour many such crystals, are missing. If p, d or f levels of W form a band edge, spin–orbit coupling mixes them, which can brighten a weak or forbidden transition, though not one that parity forbids.", "The remaining notes are on the crystal's structure and ground state.", "The crystal's structure is within 0.1 Å of space group C2/c.", "The crystal's relaxation began in space group P-31c with 18 atoms in the primitive cell, and didn't keep that symmetry.", "Against the structure on which the magnetic orders were first compared, the lowest one's relaxation strains the crystal by up to 4.4% and shifts atoms by up to 0.11 Å."]}, "run_times": {"this_property": ["HSE06 single point with band energies (36 atoms, 20 k-points, bands at 9 k-points, spin-polarised): 1.7 min on 16 vCPUs (AMD EPYC).", "r²SCAN+U single point with independent-particle optics (36 atoms, 108 k-points, 309 bands, k·p interpolation between the k-points, spin-polarised): 3.5 min on 16 vCPUs (AMD EPYC).", "r²SCAN+U single point with independent-particle optics (36 atoms, 108 k-points, 1 k-point for the optics, 104 empty bands, spin-polarised): 86 s on 16 vCPUs (AMD EPYC).", "Together these used 1.8 vCPU-hours."]}}